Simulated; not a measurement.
{"material": "amorphous As₂₇Se₄₇Te₁₈S₈", "family": "infrared chalcogenide glasses", "design": {"base": "Se", "second": "Te", "second_percent": 18, "third": "As", "third_percent": 27, "fourth": "S", "fourth_percent": 8}, "nominal_atomic_percent": {"As": 27.0, "S": 8.0, "Se": 47.0, "Te": 18.0}, "method": "One cell of this glass, which learned potentials quenched from the melt and DFT then relaxed. One cell's values scatter about the glass's. The melts were cooled under a load, which was chosen to bring six trial glasses near their measured densities. So fast a quench leaves more disorder than a real glass has, and the composition may really crystallise or unmix. VASP then calculated the cells in r²SCAN+rVV10 at one k-point, without spin. A cell counts as relaxed if no force is over 0.15 eV/Å. A learned potential proposes how the ions follow a strain or a field, and directions in which it slides are pinned. That can leave one cell's modulus a fifth too high. The moduli are Voigt's averages, an upper bound. Neighbours are counted within 0.4 Å of the sum of their covalent radii but not across four-membered rings, and their means are over the atoms. The mean bond length averages each kind of bond's median. The formation energy is from the elements' crystals and molecules, whose runs had their own cutoff and k-meshes, with no correction. The electrons' responses are plain r²SCAN's. The spectrum is of independent electrons on a finer mesh, with the empty bands raised by HSE06's shift. Tauc's line is fitted where α is 100,000 to 400,000 per cm. The index is at 1550 nm, from that spectrum alone. The index leaves out the defects' absorption, below the Tauc gap or under 0.25 eV in r²SCAN. A nearly gapless cell's index can be a fifth from the others'.", "check_against_measurements": {"summary": "Against measurements on chalcogenide films and glasses, this method's mean error, and its root-mean-square error in a change, were: density 3% low and 4% (32 cases, and 1 with no value); Young's modulus 14% low and 20% (32 cases); index 7% high and 11% (18 cases); dielectric constant κ 4% high and 24% (8 cases, and 2 with no value); Tauc gap 22% low and 29% (27 cases). Over amorphous materials of all sorts, they were 1% high and 2% for 50 bond lengths, and 1% high and 13% for 53 coordination numbers. Between like materials the Tauc gap did no better than predicting no change. There were too few cases to judge dielectric constant κ. No formation energy or thermal conductivity was compared.", "properties": {"density": {"bar": "met", "least_change_taken_as_resolved": "10%"}, "Young's modulus": {"bar": "missed, with an error in a change of 20%, against a bar of 13% and 44% for predicting no change", "least_change_taken_as_resolved": "22%"}, "refractive index": {"bar": "missed, with an error in a change of 11%, against a bar of 3.5% and 22% for predicting no change", "least_change_taken_as_resolved": "13%"}, "mean bond length": {"bar": "missed, with an error in a change of 2.7% among films, against a bar of 2% and 22% for predicting no change", "least_change_taken_as_resolved": "4%"}, "mean coordination number": {"bar": "missed, with an error in a change of 13% (15% among films), against a bar of 10% and 69% for predicting no change", "least_change_taken_as_resolved": "17%"}}, "failed": {"Tauc gap, between like materials": "an error in a change of 29%, against a bar of 9% and 24% for predicting no change"}}, "atoms_in_the_cell": {"As": 28, "S": 8, "Se": 48, "Te": 18}, "density_g_per_cm3": 4.562, "youngs_modulus_gpa": 15.986, "mean_coordination": 2.373, "mean_bond_length_angstrom": 2.491, "formation_energy_ev_per_atom": 0.019, "bulk_modulus_gpa": 13.928, "shear_modulus_gpa": 6.108, "failures": [], "structure_from_the_learned_potential": {"cubic_cell_side_angstrom": 14.554, "positions_angstrom": {"As": [[0.033, 8.738, 13.557], [5.433, 5.063, 12.686], [5.357, 13.478, 11.813], [0.204, 10.563, 8.33], [1.169, 1.684, 7.509], [1.71, 12.522, 7.668], [2.585, 8.33, 1.152], [4.33, 5.996, 3.67], [14.264, 5.6, 6.938], [5.322, 9.25, 7.46], [0.421, 4.175, 2.875], [7.27, 13.161, 9.147], [7.662, 5.275, 4.102], [14.49, 0.484, 11.508], [4.952, 10.977, 4.263], [9.807, 0.243, 5.059], [14.24, 13.297, 4.597], [13.776, 1.938, 2.532], [5.595, 6.43, 9.372], [14.429, 11.517, 11.57], [12.413, 8.649, 7.55], [10.369, 3.346, 2.854], [9.456, 2.899, 14.015], [6.975, 13.598, 3.39], [2.814, 6.391, 7.792], [12.88, 7.571, 11.021], [13.338, 5.973, 0.528], [11.827, 4.184, 11.313]], "S": [[5.017, 6.248, 1.506], [4.863, 8.291, 1.513], [4.202, 0.269, 7.652], [1.129, 2.171, 12.382], [13.977, 8.114, 1.079], [1.787, 5.217, 6.066], [11.031, 6.296, 11.465], [14.419, 2.834, 8.981]], "Se": [[12.094, 2.278, 4.267], [6.264, 11.557, 10.645], [13.288, 14.024, 13.443], [11.3, 13.843, 6.68], [13.936, 12.037, 2.528], [3.867, 10.761, 13.058], [4.594, 13.312, 3.686], [10.039, 7.985, 7.556], [10.256, 12.808, 3.707], [9.022, 3.993, 8.795], [4.064, 7.868, 10.578], [0.697, 6.646, 8.894], [12.359, 9.231, 12.689], [13.018, 11.66, 9.581], [0.857, 4.666, 0.563], [8.322, 2.972, 4.148], [1.293, 9.912, 10.416], [0.122, 6.599, 12.363], [3.017, 1.468, 9.071], [12.496, 2.9, 7.907], [5.117, 11.489, 6.652], [9.859, 1.477, 1.357], [3.269, 2.468, 0.583], [13.491, 7.506, 5.694], [8.648, 1.909, 7.701], [7.227, 11.185, 3.429], [9.658, 3.154, 10.896], [7.727, 6.988, 10.222], [12.087, 10.598, 6.276], [7.647, 13.898, 5.728], [3.813, 6.827, 12.692], [6.839, 0.457, 10.663], [7.588, 6.127, 12.475], [6.44, 13.616, 14.037], [2.349, 10.552, 2.007], [1.568, 13.288, 11.309], [6.495, 1.803, 13.524], [12.92, 5.43, 2.841], [14.546, 14.153, 7.892], [3.901, 3.645, 3.443], [1.608, 12.031, 5.273], [6.653, 5.427, 6.376], [3.043, 8.63, 6.853], [9.9, 6.1, 4.479], [0.876, 0.74, 3.81], [9.582, 12.649, 9.474], [5.126, 4.355, 10.439], [11.836, 3.392, 13.611]], "Te": [[9.342, 9.808, 5.927], [8.353, 5.051, 0.747], [9.762, 12.048, 12.135], [5.848, 11.132, 0.155], [6.108, 3.055, 7.298], [5.722, 2.539, 1.365], [3.624, 1.809, 12.665], [1.949, 7.202, 3.428], [11.946, 13.506, 1.896], [4.29, 1.804, 5.606], [9.8, 11.062, 0.569], [10.886, 14.473, 12.677], [8.018, 9.229, 14.133], [10.225, 7.068, 0.439], [2.037, 11.943, 14.39], [6.772, 8.364, 5.418], [11.162, 0.762, 8.754], [9.871, 8.277, 3.162]]}}, "structure_relaxed_by_dft": {"cubic_cell_side_angstrom": 14.539, "positions_angstrom": {"As": [[0.004, 8.848, 13.522], [5.33, 5.101, 12.8], [5.422, 13.604, 11.673], [0.082, 10.598, 8.327], [1.373, 1.678, 7.512], [1.716, 12.454, 7.642], [2.696, 8.459, 1.174], [4.332, 6.048, 3.699], [14.145, 5.591, 6.9], [5.418, 9.096, 7.549], [0.452, 4.16, 2.802], [7.379, 13.1, 9.014], [7.772, 5.313, 4.184], [14.312, 0.527, 11.53], [4.859, 10.885, 4.419], [9.79, 0.113, 4.9], [14.268, 13.21, 4.517], [13.771, 1.896, 2.518], [5.566, 6.344, 9.42], [14.351, 11.567, 11.562], [12.294, 8.641, 7.536], [10.424, 3.364, 2.906], [9.472, 2.872, 14.068], [6.745, 13.592, 3.398], [2.739, 6.203, 7.858], [12.896, 7.596, 10.983], [13.392, 6.086, 0.488], [11.787, 4.12, 11.326]], "S": [[5.106, 6.367, 1.569], [4.961, 8.4, 1.574], [4.282, 0.226, 7.58], [0.931, 2.177, 12.463], [14.057, 8.241, 1.086], [1.678, 5.195, 6.051], [11.048, 6.248, 11.234], [14.538, 2.816, 8.954]], "Se": [[12.181, 2.327, 4.304], [6.1, 11.634, 10.472], [13.088, 14.007, 13.427], [11.251, 13.725, 6.585], [13.942, 11.927, 2.465], [3.868, 10.82, 12.945], [4.437, 13.277, 3.995], [9.877, 8.09, 7.613], [10.221, 12.606, 3.633], [9.128, 3.918, 8.778], [3.912, 7.746, 10.495], [0.599, 6.713, 8.833], [12.272, 9.214, 12.677], [12.913, 11.73, 9.588], [0.87, 4.72, 0.479], [8.534, 3.049, 4.418], [1.213, 9.951, 10.401], [0.155, 6.666, 12.357], [3.187, 1.417, 9.087], [12.656, 2.834, 7.831], [5.104, 11.357, 6.81], [9.821, 1.479, 1.44], [3.196, 2.524, 0.582], [13.33, 7.495, 5.664], [8.944, 1.779, 7.726], [7.061, 11.18, 3.4], [9.537, 3.245, 10.983], [7.643, 6.958, 10.34], [11.987, 10.583, 6.236], [7.62, 13.907, 5.657], [3.847, 6.969, 12.741], [7.09, 0.418, 10.545], [7.539, 6.042, 12.589], [6.399, 13.557, 13.958], [2.565, 10.717, 2.004], [1.464, 13.369, 11.259], [6.262, 1.889, 13.297], [12.942, 5.414, 2.776], [0.059, 14.164, 7.722], [3.972, 3.698, 3.391], [1.608, 11.885, 5.254], [6.644, 5.454, 6.422], [3.123, 8.477, 7.038], [9.984, 6.199, 4.547], [0.922, 0.673, 3.733], [9.624, 12.342, 9.463], [5.091, 4.303, 10.567], [11.774, 3.51, 13.705]], "Te": [[9.251, 9.862, 5.9], [8.399, 4.985, 0.9], [9.634, 12.019, 12.069], [6.001, 11.058, 14.439], [6.316, 3.042, 7.336], [5.68, 2.595, 1.171], [3.429, 1.687, 12.686], [1.971, 7.257, 3.397], [11.99, 13.469, 1.939], [4.429, 1.906, 5.666], [9.534, 11.032, 0.663], [10.712, 14.48, 12.582], [8.16, 8.988, 14.006], [10.241, 7.017, 0.447], [2.124, 12.032, 14.366], [6.688, 8.353, 5.347], [11.334, 0.69, 8.661], [9.828, 8.344, 3.199]]}}, "run_times": ["melt and quench on a learned NEP in LAMMPS, and an anneal on PET-MAD-S 1.6, 6 runs (98 to 102 atoms): 993 to 1,487 s each on 4 vCPUs (AMD EPYC).", "r²SCAN+rVV10 relaxation in VASP, 6 runs (98 to 102 atoms): 1,087 to 4,787 s each on 16 vCPUs (AMD EPYC).", "r²SCAN response to a field in VASP, 3 runs (98 to 102 atoms): 1,884 to 4,282 s each on 16 vCPUs (AMD EPYC).", "r²SCAN+rVV10 force constants in VASP, 3 runs (98 to 102 atoms): 592 to 766 s each on 16 vCPUs (AMD EPYC, Intel Xeon).", "r²SCAN+rVV10 elastic constants in VASP, 5 runs (98 to 102 atoms): 830 to 1,469 s each on 16 vCPUs (AMD EPYC, Intel Xeon).", "HSE06 levels in VASP, 3 runs (98 to 102 atoms): 290 to 440 s each on 16 vCPUs (AMD EPYC, Intel Xeon).", "r²SCAN optical spectrum in VASP, 3 runs (98 to 102 atoms): 574 to 1,052 s each on 16 vCPUs (AMD EPYC, Intel Xeon)."]}